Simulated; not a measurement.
{"material": "amorphous As₄₃Se₅₇", "family": "infrared chalcogenide glasses", "design": {"base": "Se", "second": "As", "second_percent": 43, "third": null, "third_percent": 0, "fourth": null, "fourth_percent": 0}, "nominal_atomic_percent": {"As": 43.0, "Se": 57.0}, "method": "One cell of this glass, which learned potentials quenched from the melt and DFT then relaxed. One cell's values scatter about the glass's. The melts were cooled under a load, which was chosen to bring six trial glasses near their measured densities. So fast a quench leaves more disorder than a real glass has, and the composition may really crystallise or unmix. VASP then calculated the cells in r²SCAN+rVV10 at one k-point, without spin. A cell counts as relaxed if no force is over 0.15 eV/Å. A learned potential proposes how the ions follow a strain or a field, and directions in which it slides are pinned. That can leave one cell's modulus a fifth too high. The moduli are Voigt's averages, an upper bound. Neighbours are counted within 0.4 Å of the sum of their covalent radii but not across four-membered rings, and their means are over the atoms. The mean bond length averages each kind of bond's median. The formation energy is from the elements' crystals and molecules, whose runs had their own cutoff and k-meshes, with no correction. The electrons' responses are plain r²SCAN's. The spectrum is of independent electrons on a finer mesh, with the empty bands raised by HSE06's shift. Tauc's line is fitted where α is 100,000 to 400,000 per cm. The index is at 1550 nm, from that spectrum alone. The index leaves out the defects' absorption, below the Tauc gap or under 0.25 eV in r²SCAN. A nearly gapless cell's index can be a fifth from the others'.", "check_against_measurements": {"summary": "Against measurements on chalcogenide films and glasses, this method's mean error, and its root-mean-square error in a change, were: density 3% low and 4% (32 cases, and 1 with no value); Young's modulus 14% low and 20% (32 cases); index 7% high and 11% (18 cases); dielectric constant κ 4% high and 24% (8 cases, and 2 with no value); Tauc gap 22% low and 29% (27 cases). Over amorphous materials of all sorts, they were 1% high and 2% for 50 bond lengths, and 1% high and 13% for 53 coordination numbers. Between like materials the Tauc gap did no better than predicting no change. There were too few cases to judge dielectric constant κ. No formation energy or thermal conductivity was compared.", "properties": {"density": {"bar": "met", "least_change_taken_as_resolved": "10%"}, "Young's modulus": {"bar": "missed, with an error in a change of 20%, against a bar of 13% and 44% for predicting no change", "least_change_taken_as_resolved": "22%"}, "refractive index": {"bar": "missed, with an error in a change of 11%, against a bar of 3.5% and 22% for predicting no change", "least_change_taken_as_resolved": "13%"}, "mean bond length": {"bar": "missed, with an error in a change of 2.7% among films, against a bar of 2% and 22% for predicting no change", "least_change_taken_as_resolved": "4%"}, "mean coordination number": {"bar": "missed, with an error in a change of 13% (15% among films), against a bar of 10% and 69% for predicting no change", "least_change_taken_as_resolved": "17%"}}, "failed": {"Tauc gap, between like materials": "an error in a change of 29%, against a bar of 9% and 24% for predicting no change"}}, "atoms_in_the_cell": {"As": 44, "Se": 58}, "density_g_per_cm3": 4.395, "youngs_modulus_gpa": 14.864, "mean_coordination": 2.431, "mean_bond_length_angstrom": 2.429, "formation_energy_ev_per_atom": -0.033, "bulk_modulus_gpa": 14.815, "shear_modulus_gpa": 5.576, "failures": [], "structure_from_the_learned_potential": {"cubic_cell_side_angstrom": 14.349, "positions_angstrom": {"As": [[9.283, 0.844, 13.444], [7.799, 3.599, 1.186], [8.848, 9.769, 1.545], [10.634, 14.279, 2.851], [1.179, 0.037, 7.819], [7.867, 4.821, 13.398], [7.922, 7.913, 11.292], [0.638, 4.108, 13.777], [7.422, 11.483, 6.8], [4.112, 6.974, 8.938], [10.483, 12.093, 5.32], [10.424, 7.467, 8.276], [13.271, 14.181, 5.165], [5.632, 6.74, 11.477], [4.169, 4.951, 7.485], [12.474, 10.75, 7.466], [13.129, 8.071, 10.866], [2.295, 7.023, 12.335], [1.034, 9.169, 5.054], [1.627, 5.84, 3.041], [11.134, 4.471, 8.57], [3.387, 3.03, 1.266], [6.312, 12.8, 13.606], [2.672, 12.352, 13.479], [5.4, 9.918, 9.358], [11.879, 4.811, 12.481], [11.869, 9.939, 13.926], [13.729, 5.69, 11.127], [7.416, 3.273, 7.609], [5.723, 8.953, 1.82], [12.184, 4.951, 1.807], [8.637, 5.572, 2.526], [11.245, 5.315, 5.418], [2.879, 0.623, 10.848], [3.628, 3.132, 5.158], [2.135, 12.948, 2.859], [3.993, 12.291, 7.007], [2.276, 9.395, 2.096], [5.721, 4.27, 4.411], [10.033, 13.18, 8.779], [0.678, 8.223, 8.393], [5.535, 1.889, 13.039], [11.914, 13.393, 11.839], [9.855, 1.217, 9.444]], "Se": [[2.864, 7.732, 4.058], [3.431, 11.002, 3.496], [1.34, 14.106, 12.537], [12.406, 12.977, 8.47], [0.226, 10.567, 8.651], [0.213, 1.562, 6.222], [7.567, 8.047, 0.413], [6.879, 11.147, 1.76], [3.695, 5.346, 1.928], [9.805, 4.016, 4.008], [13.069, 11.363, 12.375], [10.58, 9.862, 8.738], [12.844, 6.163, 3.792], [11.332, 8.082, 12.453], [4.196, 8.515, 12.227], [5.648, 5.697, 13.659], [9.92, 2.598, 0.645], [9.765, 12.569, 11.126], [5.823, 12.823, 5.553], [2.407, 5.88, 10.178], [1.11, 1.692, 9.584], [10.266, 4.298, 10.798], [4.323, 13.539, 0.471], [7.631, 1.043, 8.483], [9.901, 7.282, 5.905], [13.826, 6.063, 0.376], [6.323, 8.231, 3.888], [5.422, 3.573, 8.972], [8.152, 6.99, 9.033], [7.306, 10.195, 10.811], [9.676, 10.888, 13.923], [5.025, 12.282, 9.213], [13.155, 2.786, 12.981], [11.163, 2.198, 7.706], [6.186, 9.47, 7.097], [11.373, 14.109, 14.077], [12.762, 1.086, 3.213], [3.482, 0.279, 7.125], [1.625, 4.441, 4.956], [7.683, 14.222, 0.662], [0.619, 12.492, 4.666], [13.888, 7.758, 6.282], [1.06, 11.842, 0.894], [2.896, 8.604, 7.575], [6.671, 2.316, 5.536], [1.002, 2.76, 1.387], [7.356, 3.01, 11.91], [3.854, 1.71, 3.207], [8.666, 10.587, 4.966], [14.328, 9.276, 2.901], [0.807, 8.89, 11.986], [11.345, 11.976, 3.07], [5.905, 5.91, 6.15], [10.418, 6.424, 1.114], [3.539, 2.702, 11.882], [13.501, 4.802, 8.942], [9.542, 14.31, 5.036], [6.024, 14.333, 11.691]]}}, "structure_relaxed_by_dft": {"cubic_cell_side_angstrom": 14.384, "positions_angstrom": {"As": [[9.265, 0.723, 13.564], [7.799, 3.542, 1.169], [8.876, 9.745, 1.495], [10.785, 14.312, 2.733], [1.208, 0.08, 7.839], [7.936, 4.774, 13.408], [7.954, 7.95, 11.321], [0.648, 3.953, 13.815], [7.403, 11.54, 6.844], [4.119, 7.03, 8.977], [10.426, 12.4, 5.425], [10.5, 7.553, 8.369], [13.348, 14.283, 5.174], [5.697, 6.671, 11.443], [4.042, 5.043, 7.471], [12.392, 10.798, 7.529], [13.197, 8.021, 10.894], [2.324, 6.981, 12.358], [1.122, 9.159, 5.154], [1.645, 5.983, 3.03], [11.151, 4.563, 8.579], [3.439, 2.978, 1.234], [6.244, 12.801, 13.753], [2.741, 12.402, 13.601], [5.416, 9.945, 9.357], [11.945, 4.76, 12.525], [11.782, 9.966, 13.886], [13.806, 5.616, 11.156], [7.344, 3.382, 7.608], [5.918, 8.65, 2.103], [12.173, 4.87, 1.92], [8.639, 5.609, 2.443], [11.242, 5.392, 5.454], [2.904, 0.597, 10.883], [3.593, 3.191, 5.135], [2.137, 13.011, 2.848], [3.997, 12.38, 7.026], [2.252, 9.491, 2.137], [5.636, 4.397, 4.365], [10.03, 13.329, 8.716], [0.643, 8.278, 8.469], [5.615, 1.904, 13.042], [11.909, 13.401, 11.803], [9.891, 1.322, 9.407]], "Se": [[2.978, 7.837, 4.088], [3.453, 11.077, 3.533], [1.355, 14.038, 12.529], [12.402, 13.047, 8.512], [0.148, 10.625, 8.665], [0.243, 1.631, 6.262], [7.633, 7.941, 0.42], [6.806, 10.957, 1.834], [3.608, 5.345, 1.78], [9.8, 4.106, 4.045], [13.015, 11.328, 12.293], [10.577, 9.93, 8.907], [12.767, 6.293, 3.783], [11.398, 7.982, 12.496], [4.223, 8.458, 12.169], [5.709, 5.628, 13.64], [9.926, 2.512, 0.697], [9.732, 12.659, 11.044], [5.846, 12.904, 5.564], [2.391, 5.902, 10.172], [1.093, 1.663, 9.676], [10.305, 4.338, 10.829], [4.307, 13.698, 0.566], [7.594, 1.179, 8.574], [10.006, 7.426, 5.988], [13.848, 5.875, 0.44], [7.02, 8.097, 4.036], [5.312, 3.594, 8.912], [8.206, 7.046, 9.076], [7.331, 10.222, 10.824], [9.553, 10.822, 13.805], [5.05, 12.328, 9.22], [13.198, 2.678, 12.944], [10.976, 2.358, 7.545], [6.18, 9.508, 7.079], [11.394, 14.044, 14.074], [12.884, 1.135, 3.203], [3.519, 0.338, 7.203], [1.501, 4.381, 4.752], [7.729, 14.094, 0.794], [0.698, 12.6, 4.724], [14.018, 7.692, 6.324], [1.055, 11.845, 0.91], [2.879, 8.746, 7.725], [6.598, 2.429, 5.513], [1.085, 2.531, 1.315], [7.428, 2.996, 11.863], [3.948, 1.727, 3.235], [8.716, 10.789, 4.99], [0.002, 9.345, 3.015], [0.805, 8.876, 12.037], [11.461, 12.041, 3.268], [5.709, 6.08, 6.071], [10.467, 6.322, 1.024], [3.571, 2.668, 11.923], [13.526, 4.667, 9.002], [9.482, 0.17, 4.748], [6.035, 14.283, 11.804]]}}, "run_times": ["melt and quench on a learned NEP in LAMMPS, and an anneal on PET-MAD-S 1.6, 6 runs (98 to 102 atoms): 964 to 1,169 s each on 4 vCPUs (AMD EPYC).", "r²SCAN+rVV10 relaxation in VASP, 6 runs (98 to 102 atoms): 335 to 1,030 s each on 16 vCPUs (AMD EPYC).", "r²SCAN response to a field in VASP, 3 runs (98 to 102 atoms): 1,243 to 3,345 s each on 16 vCPUs (AMD EPYC, Intel Xeon).", "r²SCAN+rVV10 elastic constants in VASP, 6 runs (98 to 102 atoms): 790 to 1,430 s each on 16 vCPUs (AMD EPYC).", "HSE06 levels in VASP, 4 runs (98 to 102 atoms): 122 to 321 s each on 16 vCPUs (AMD EPYC, Intel Xeon).", "r²SCAN optical spectrum in VASP, 4 runs (98 to 102 atoms): 360 to 776 s each on 16 vCPUs (AMD EPYC, Intel Xeon).", "r²SCAN+rVV10 force constants in VASP, 2 runs (102 atoms): 478 to 684 s each on 16 vCPUs (AMD EPYC).", "r²SCAN response to a field in VASP, with no result: 205 s on 16 vCPUs (AMD EPYC)."]}